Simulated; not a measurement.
{"formula": "GeS", "space_group": "Pnma", "property": "point defect", "of": {"defect": "P on S's site"}, "method": {"name": "HSE06 supercell at one k-point, with the atoms held where r²SCAN+rVV10 left them after a search in PBEsol, and corrected for its size", "program": "VASP 6.6.1, with our DFT code for the band gap and the permittivities, and pydefect 0.10.1 for the correction", "known_error": "Only two deep acceptors' levels were checked, which were 0.06 and 0.13 eV deeper than measured."}, "notes": ["Charges from +1 to −1 were calculated, in a supercell of 48 atoms whose images lie 9.6 Å apart. There, at one mean-value k-point, away from Γ, VASP relaxed eight defect structures with PBEsol, and then, with r²SCAN+rVV10, the best at each charge that the defect held. A relaxation stops, often at its first step in the second functional, once it is predicted to gain under 4 meV more in the first or 8 meV in the second, and that gain is counted. One that runs out of steps may have up to 50 meV left. The size correction (after Kumagai and Oba) uses a static permittivity of 16 to 20 by axis.", "Only the nearest neighbours are listed, so longer bonds may be left out.", "The remaining notes are on the crystal's structure and ground state.", "The gap in r²SCAN+rVV10 is typically 20 to 30% too narrow, by our tests."], "caution": "Some of these results are doubtful; see the notes after them.", "values": {"host_band_gap_eV": 1.69, "stable_charges": [0, -1], "transition_levels": [{"charges": "0/-1", "above_valence_band_eV": null, "below_conduction_band_eV": null}]}, "structure": {"cell": {"a": 10.573, "b": 3.605, "c": 4.424}, "sites": [["Ge", "4c", 0.1244, 0.25, 0.1302], ["S", "4c", 0.3476, 0.25, 0.9902]], "relaxed_in": "r²SCAN+rVV10", "starting_structure": "a measured one from the Crystallography Open Database"}, "ground_state": {"method": "r²SCAN+rVV10", "program": "our DFT code", "energy_above_hull_meV_per_atom": 20, "magnetic_order": "none"}, "notes_on_the_results": {"notes": ["VASP then ran HSE06 on three of the defect's structures and on the perfect cell, with the atoms held. Those are the states that were stable in r²SCAN or might become so, and the hybrid hasn't tested any other charge. The valence-band top is the perfect cell's highest level, moved by r²SCAN's step from its k-point to the true top, and the gap of 1.7 eV is HSE06's by our DFT code.", "A carrier is widely spread in the hybrid. In so small a cell its exchange with itself and the size correction then make its level too deep, so that isn't settled. In our tests such acceptors came out 0.15 to 0.35 eV deeper than measured.", "As the Fermi level rises through the gap, the defect's charge goes from 0 to −1. (0/−1) isn't settled, and came out 0.26 eV above the valence-band top and 1.43 eV below the conduction-band bottom. No positive state was found to be stable in the gap (though the crossing (+1/0) lies only 0.13 eV inside the valence band).", "Counting from the valence-band top, the study from r²SCAN+rVV10's energies, in the same gap, has (0/−1) at 0.09 eV.", "At a charge of −1, it has 3 Ge at 2.39 to 2.42 Å, where S had 3 Ge at 2.43 Å. At a charge of 0, with one unpaired electron, it has 3 Ge at 2.40 Å, where S had 3 Ge at 2.43 Å.", "At a charge of 0 a carrier has a wide orbital, which in so small a cell gains up to 0.13 eV too much by exchange with itself, so it may be bound that much less."]}, "run_times": {"this_property": ["Our DFT code, r²SCAN single point, 2 runs (8 atoms): 4 s (60 k-points) and 7 s (240 k-points) on 4 vCPUs (AMD EPYC).", "Our DFT code, r²SCAN single point with band energies, 3 runs (8 atoms): from 4 s (60 k-points, bands at 14 k-points) to 10 s (60 k-points, bands at 100 k-points) on 4 vCPUs (AMD EPYC), summing to 21 s.", "Our DFT code, HSE06 single point with band energies (8 atoms, 96 k-points, bands at 3 k-points): 56 s on 16 vCPUs (AMD EPYC).", "Our DFT code, r²SCAN DFPT Γ-point phonons, permittivity and Born charges with their ground state (8 atoms, 120 k-points, 576-point k-mesh for the density and further k-points of its own for the field's response): 55 s on 16 vCPUs (AMD EPYC).", "pydefect, finite-size charge corrections, 9 runs: 2 to 3 s each on 4 vCPUs, summing to 19 s.", "Its runs, timed or not, include those on the perfect crystal, and the semilocal search for the defect's structures."]}}